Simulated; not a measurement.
{"formula": "Sc3O2F5", "space_group": "Pnma", "property": "lattice thermal conductivity", "of": {"temperature_K": 600}, "method": {"name": "the phonons' Boltzmann equation with three-phonon, four-phonon and isotope scattering, and wave-like tunnelling between branches, on forces from r²SCAN", "program": "The DFT code, phono3py 4.13 and FourPhonon 1.3, with our own scripts for the force constants", "known_error": "In our test of r²SCAN near 300 K on 7 crystals with such strongly damped phonons, it was typically a factor of 1.4 from the measured value, and mostly too low."}, "notes": ["The crystal is taken as perfectly ordered, and any mixing of its elements on one kind of site, as in a solid solution, would usually lower the conductivity, and greatly if their masses differ widely.", "The conductivity is a mean over directions, for the perfect lattice as it is at 0 K, whether or not that survives to this temperature.", "The force constants were fitted to the forces in 36 randomly displaced supercells, with Born charges found by perturbation theory with r²SCAN.", "The strongest bonds set the cubic forces' share, which says little of a loosely held atom.", "The carriers' medians are weighted by the heat that each mode carries, and that of the free path needn't be the product of the other two. These medians follow whichever modes still carry the heat, so more scattering can raise them.", "Branches are counted from the lowest at each wavevector.", "The phonons' mesh has 105 wavevectors, and a listed mode's share of the heat is that of all its equivalent wavevectors together. The modes nearest Γ also stand for the longer waves that the mesh misses, so their shares, and those of the lowest frequencies, depend on the mesh.", "Tunnelling between branches is in the conductivity, and is left out of the shares of the heat and of the medians.", "An element's sites are numbered in the order in which the structure lists them.", "Wavevectors q are in the reciprocal axes of the conventional cell.", "The remaining notes are on the crystal's structure and ground state.", "The gap of a halide in r²SCAN is typically 25 to 35% too narrow, by our tests."], "caution": "Some of these results are doubtful; see the notes after them.", "structure": {"cell": {"a": 5.263, "b": 16.363, "c": 4.972}, "sites": [["Sc", "4c", 0.2359, 0.25, 0.0466], ["Sc", "8d", 0.1672, 0.097, 0.4578], ["O", "8d", 0.0408, 0.6691, 0.7991], ["F", "4c", 0.0983, 0.25, 0.6537], ["F", "8d", 0.1215, 0.5159, 0.7155], ["F", "8d", 0.1642, 0.6225, 0.3189]], "relaxed_in": "r²SCAN", "starting_structure": "a guess, made by putting other elements into another crystal's structure, and relaxing or resizing it with learned potentials"}, "values": {"conductivity_W_per_m_K": 2.7, "conductivity_by_axis_W_per_m_K": {"a": 3.5, "b": 2.1, "c": 2.6}, "isotopically_pure_conductivity_W_per_m_K": 2.7, "conductivity_in_100_nm_grains_W_per_m_K": 2.6, "conductivity_by_axis_within_one_100_nm_grain_W_per_m_K": {"a": 3.3, "b": 2.0, "c": 2.4}, "frequency_below_which_heat_is_carried_in_100_nm_grains_cm-1": {"50%": 103, "90%": 316}, "percent_of_heat_by_the_lowest_three_branches_in_100_nm_grains": 44, "lattice_thermal_diffusivity_mm2_per_s": 0.75, "isochoric_heat_capacity_MJ_per_m3_K": 3.64, "heat_carriers": {"median_free_path_nm": 5.1, "median_speed_km_per_s": 3.6, "median_lifetime_ps": 1.3, "percent_of_heat_capacity_that_carries_half_the_heat": 0.99}, "frequency_below_which_heat_is_carried_cm-1": {"50%": 95, "90%": 298}, "percent_of_heat_by_frequency_cm-1": {"0 to 50": 10, "50 to 100": 41, "100 to 150": 22, "150 to 200": 8, "200 to 250": 5, "250 to 300": 4, "300 to 350": 3, "350 to 400": 2, "400 to 450": 2, "over 450": 3}, "percent_of_heat_by_branch": {"1": 14, "2": 23, "3": 11, "4": 6, "5": 6, "6": 4, "7 to 120": 36}, "modes_that_carry_the_most_heat": [{"branch": 3, "at": "q = (0, 0, 1/7)", "equivalent_wavevectors": 2, "frequency_cm-1": 71, "speed_km_per_s": 6.9, "lifetime_ps": 4.4, "percent_of_heat": 4.6}, {"branch": 2, "at": "q = (1/5, 0, 1/7)", "equivalent_wavevectors": 4, "frequency_cm-1": 67, "speed_km_per_s": 4.1, "lifetime_ps": 5.5, "percent_of_heat": 4.1}, {"branch": 2, "at": "q = (1/5, 1/3, 1/7)", "equivalent_wavevectors": 8, "frequency_cm-1": 71, "speed_km_per_s": 3.9, "lifetime_ps": 2.8, "percent_of_heat": 3.3}, {"branch": 2, "at": "q = (0, 1/3, 0)", "equivalent_wavevectors": 2, "frequency_cm-1": 27, "speed_km_per_s": 4.0, "lifetime_ps": 12, "percent_of_heat": 2.7}, {"branch": 6, "at": "q = (1/5, 1/3, 0)", "equivalent_wavevectors": 4, "frequency_cm-1": 108, "speed_km_per_s": 6.3, "lifetime_ps": 1.4, "percent_of_heat": 2.7}, {"branch": 2, "at": "q = (0, 1/3, 1/7)", "equivalent_wavevectors": 4, "frequency_cm-1": 53, "speed_km_per_s": 4.3, "lifetime_ps": 3.6, "percent_of_heat": 2.4}, {"branch": 2, "at": "q = (0, 0, 1/7)", "equivalent_wavevectors": 2, "frequency_cm-1": 46, "speed_km_per_s": 4.7, "lifetime_ps": 4.9, "percent_of_heat": 2.4}, {"branch": 2, "at": "q = (1/5, 1/3, 0)", "equivalent_wavevectors": 4, "frequency_cm-1": 63, "speed_km_per_s": 4.6, "lifetime_ps": 2.2, "percent_of_heat": 2.3}], "heat_capacity_weighted_anharmonic_linewidth_percent_of_frequency": 5.1, "cubic_forces_at_classical_thermal_displacements_percent_of_harmonic": 19, "four_phonon_percent_of_heat_carrying_phonons_scattering": 13, "tunnelling_percent_of_conductivity": 44}, "ground_state": {"method": "r²SCAN", "program": "dft", "energy_above_hull_meV_per_atom": 3, "magnetic_order": "none"}, "notes_on_the_results": {"notes": ["The conductivity would be 10% higher without four-phonon scattering, and unchanged in the relaxation-time approximation.", "Our own correction for the longest sound waves, which phono3py's mesh samples poorly, gives 9% of the conductivity.", "The grains' walls are taken to scatter every phonon. The conductivity in grains includes 1.2 W/(m K) of tunnelling, which was calculated again with the walls' scattering added to the modes' widths. The values by axis within one grain include tunnelling.", "Tunnelling isn't calculated again for the mean values without four-phonon scattering and with one isotope of each element, but is held at 1.2 W/(m K).", "By the fitted force constants, the lowest optical mode at Γ is 51 cm⁻¹, moving the atoms mostly along c, with 48% of its kinetic energy on Sc (45% on Sc2) and 47% on F (27% on F2 and 16% on F3); and the lowest mode of the waves that double the cell, at q = (0, 1/2, 0), is 28 cm⁻¹, moving the atoms mostly along c, with 51% of its kinetic energy on Sc (36% on Sc2 and 14% on Sc1), 39% on F (17% on F2 and 15% on F3) and 11% on O. Under 40 cm⁻¹ the fit can be off by tens of cm⁻¹, and can hide a weak instability. A mode can be low because its atoms are heavy, so these shares needn't show which atom is held most loosely.", "At 600 K its phonons are strongly damped. Heat then also shifts their frequencies, which is left out, and can change the value by a third or more.", "A separate calculation of its harmonic spectrum, by frozen waves, found no imaginary mode at its own wavevectors."]}, "run_times": {"this_property": ["Drawing of randomly displaced supercells: 4 s on 4 vCPUs (AMD EPYC).", "r²SCAN single point, 40 runs: from 16 s (160 atoms, 2 k-points) to 1.7 min (200 atoms, 4 k-points) on 16 vCPUs, summing to 26 min.", "r²SCAN DFPT permittivity and Born charges with their ground state (40 atoms, 24 k-points, further k-points of its own for the field's response): 49 s on 16 vCPUs (Intel Xeon).", "phono3py and FourPhonon, phonon Boltzmann transport with three-phonon scattering and randomly sampled four-phonon processes, after a fit of force constants to given forces (40 atoms, 105 three-phonon q-points): 8.9 min on 16 vCPUs (AMD EPYC).", "Together these used 9.6 vCPU-hours."]}}